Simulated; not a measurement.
{"material": "ScRu on 3C-SiC(001)", "family": "contacts to silicon carbide", "design": {"semiconductor": "3C-SiC", "face": "(001)", "contact": "ScRu"}, "name": "ScRu on 3C-SiC(001)", "semiconductor": "3C-SiC", "semiconductor_face": "(001)", "contact": "ScRu", "contact_structure": "relaxed from COD 1523180", "contact_space_group": "Pm-3m", "spin": "none, so any magnetic order is left out", "terminating_element": null, "segregated_element": null, "method": "Periodic cells of alternating semiconductor and contact, each with two interfaces and its own orientation of the contact, which takes the strain. The learned potential PET-MAD chose each cell's endings and arrangement. Our DFT code then relaxed all but the semiconductor's middle in r²SCAN (PAW, 480 eV). A barrier joins r²SCAN's Fermi level to the bulk's HSE06 band edges through the electrostatic potential in that middle, with spin–orbit coupling in the valence edge. It and the interface energy are means of the cell's two interfaces. The interface energy is against the bulk semiconductor and the strained contact, whose strain energy is the learned potential's, at the chemical potentials given, which are in the middle of any range that is left free, and against the pure element for any added atoms. That with no reservoir has each cell at the potentials that favour it least, of those that the two crystals allow. A relaxation has settled once its forces are under 0.12 eV/Å and the next step promises under 0.03 eV, or once they are under 0.35 eV/Å and two steps have gained under 0.03 eV.", "check_against_measurements": {"summary": "This method failed its comparison with measurements on such contacts. Against 8 published barriers of cleanly laid or reacted contacts on bare 6H-SiC, it was 0.39 eV off (root mean square), and 0.18 eV too high on average. Seven more, on oxygen-covered 3C-SiC, were 0.71 eV too low. Over all 15, the difference between two contacts was 0.51 eV off, which is worse than the 0.41 eV of predicting none, and had the right sign in only 12 of 23 pairs that differ by 0.2 eV or more. Most compounds, and interface energies, are unchecked. The calculated gaps are 0.11 to 0.14 eV under the measured ones in Hara's thesis (Kyoto University). So these values are this method's, and aren't known to be a real contact's.", "properties": {}}, "notes": ["every interface is clean and at 0 K; the search lets the outer 3 to 4 Å of each crystal mix, which for a reactive metal can take up most or all of the contact, as that may be only 11 Å thick", "the search is short and can miss the lowest arrangement, and the barriers have no image lowering or band bending", "the k-mesh is shifted to leave out the zone's centre, so states at a band's very edge aren't sampled; a negative barrier means that the Fermi level lies in the band, and its size is rough", "VASP supplied the band edges' small steps from the k-mesh to the true extrema, and the spin–orbit shift"], "electron_barrier_eV": 0.52, "hole_barrier_eV": 1.7, "hse06_band_gap_eV": 2.22, "interface_energy_J_per_m2": 0.84, "interface_energy_with_no_reservoir_J_per_m2": 1.4, "values_are": "means over the cells", "cells_without_a_result": 0, "barrier_standard_error_eV": 0.23, "barrier_standard_error_is": "from the difference between a cell's two interfaces", "chemical_potentials_against_the_elements_eV": {"Si": -0.36, "C": -0.36, "Sc": -0.58, "Ru": -0.58}, "cells": [{"contact_face": "(110)", "contact_strains_percent": [2.3, -3.6], "area_angstrom2": 56.9, "formula": "C56Ru23Sc24Si61", "electron_barrier_eV": 0.7, "hole_barrier_eV": 1.52, "interface_energy_J_per_m2": 0.75, "rough_electron_barriers_at_the_semiconductors_upper_and_lower_faces_from_the_field_in_its_middle_eV": [0.24, 1.15], "k_mesh": [4, 4, 1], "largest_force_eV_per_angstrom": 0.079, "relaxation_settled": true, "thickest_mixed_layer_angstrom": 0.5, "contact_atoms": 47, "contact_atoms_over_3.6_angstrom_from_the_semiconductors": 28, "structure_from_the_learned_potential": {"lattice_angstrom": [[6.157, 0.0, 0.0], [0.0, 9.236, 0.0], [-0.012, -2.874, 35.291]], "species": ["Ru", "Ru", "Sc", "Sc", "Sc", "Sc", "Ru", "Ru", "Sc", "Sc", "Sc", "Sc", "Ru", "Ru", "Ru", "Ru", "C", "C", "Si", "Si", "Si", "Si", "Si", "Si", "C", "C", "C", "C", "C", "C", "Si", "Si", "Si", "Si", "Si", "Si", "C", "C", "C", "C", "C", "C", "Si", "Si", "Si", "Si", "Si", "Si", "C", "C", "C", "C", "C", "C", "Si", "Si", "Si", "Si", "Si", "Si", "C", "C", "C", "C", "C", "C", "Si", "Si", "Si", "Si", "Si", "Si", "C", "C", "C", "C", "C", "C", "Si", "Si", "Si", "Si", "Si", "Si", "C", "C", "C", "C", "C", "C", "Si", "Si", "Si", "Si", "Si", "Si", "C", "C", "C", "C", "C", "C", "Si", "Si", "Si", "Si", "Si", "Si", "C", "C", "C", "C", "C", "C", "Si", "Si", "Si", "Si", "Si", "Si", "C", "C", "C", "C", "C", "C", "Si", "Si", "Si", "Si", "Si", "Si", "Ru", "Ru", "Sc", "Sc", "Sc", "Sc", "Ru", "Si", "Ru", "Ru", "Ru", "Ru", "Sc", "Sc", "Sc", "Sc", "Ru", "Ru", "Ru", "Ru", "Sc", "Sc", "Sc", "Sc", "Ru", "Ru", "Ru", "Ru", "Sc", "Sc", "Sc", "Sc"], "cartesian_positions_angstrom": [[4.622, 3.079, -12.766], [1.543, 3.078, -12.767], [0.004, 5.422, -12.684], [6.16, 0.736, -12.68], [3.082, 0.736, -12.68], [3.082, 5.422, -12.684], [1.542, 7.696, -12.577], [4.621, 7.697, -12.576], [0.002, 3.079, -10.649], [3.08, 3.079, -10.649], [6.156, 7.698, -10.42], [3.078, 7.698, -10.42], [4.617, 0.779, -10.133], [1.538, 0.779, -10.134], [4.619, 5.382, -10.133], [1.541, 5.382, -10.133], [4.62, 3.085, -9.045], [1.541, 3.085, -9.045], [-0.0, 0.2, -8.295], [3.078, 0.2, -8.295], [-0.002, 5.964, -8.294], [3.077, 5.964, -8.294], [3.08, 3.083, -7.982], [0.001, 3.082, -7.982], [6.156, 7.7, -7.288], [3.078, 7.7, -7.287], [3.078, 1.533, -6.971], [-0.0, 1.532, -6.971], [0.0, 4.631, -6.97], [3.078, 4.631, -6.97], [4.618, 7.699, -6.118], [1.538, 7.7, -6.118], [1.54, 1.518, -5.93], [4.618, 1.518, -5.931], [4.618, 4.643, -5.93], [1.539, 4.643, -5.929], [1.539, 3.08, -4.872], [1.539, 6.2, -4.913], [1.539, -0.038, -4.912], [4.618, 3.08, -4.872], [4.617, 6.2, -4.914], [4.618, -0.038, -4.913], [3.079, 0.0, -3.81], [3.079, 3.079, -3.81], [3.079, 6.157, -3.81], [6.157, 0.0, -3.81], [6.157, 3.079, -3.81], [6.157, 6.157, -3.81], [3.079, 1.539, -2.721], [3.079, 4.618, -2.721], [3.079, 7.696, -2.721], [6.157, 1.539, -2.721], [6.157, 4.618, -2.721], [6.157, 7.696, -2.721], [4.618, 7.696, -1.633], [4.618, 1.539, -1.633], [4.618, 4.618, -1.633], [1.539, 7.696, -1.633], [1.539, 1.539, -1.633], [1.539, 4.618, -1.633], [4.618, 0.0, -0.544], [4.618, 3.079, -0.544], [4.618, 6.157, -0.544], [1.539, 0.0, -0.544], [1.539, 3.079, -0.544], [1.539, 6.157, -0.544], [0.0, 6.157, 0.544], [0.0, 0.0, 0.544], [0.0, 3.079, 0.544], [3.079, 6.157, 0.544], [3.079, 0.0, 0.544], [3.079, 3.079, 0.544], [0.0, 7.696, 1.633], [0.0, 1.539, 1.633], [0.0, 4.618, 1.633], [3.079, 7.696, 1.633], [3.079, 1.539, 1.633], [3.079, 4.618, 1.633], [1.539, 4.618, 2.721], [1.539, 7.696, 2.721], [1.539, 1.539, 2.721], [4.618, 4.618, 2.721], [4.618, 7.696, 2.721], [4.618, 1.539, 2.721], [1.539, 6.157, 3.81], [1.539, 0.0, 3.81], [1.539, 3.079, 3.81], [4.618, 6.157, 3.81], [4.618, 0.0, 3.81], [4.618, 3.079, 3.81], [3.079, 3.083, 4.899], [3.079, 6.156, 4.895], [3.079, -0.007, 4.899], [6.157, 3.084, 4.898], [6.157, 6.154, 4.894], [6.157, -0.006, 4.899], [6.157, 1.539, 5.981], [3.079, 1.538, 5.982], [6.158, 4.627, 5.996], [6.157, 7.682, 5.995], [3.079, 7.683, 5.996], [3.079, 4.628, 5.995], [4.619, 1.54, 7.062], [1.54, 1.539, 7.062], [1.539, 7.676, 7.082], [4.618, 4.629, 7.084], [4.619, 7.676, 7.085], [1.541, 4.628, 7.085], [1.54, 9.222, 8.145], [4.617, 9.224, 8.146], [4.618, 3.086, 8.151], [1.54, 3.083, 8.152], [1.539, 6.152, 8.223], [4.619, 6.151, 8.227], [3.078, -0.002, 9.218], [0.001, -0.002, 9.217], [6.155, 3.076, 9.228], [3.082, 3.077, 9.228], [0.004, 6.149, 9.33], [3.077, 6.148, 9.329], [6.156, 1.536, 10.279], [3.081, 1.537, 10.279], [6.155, 4.575, 10.395], [3.084, 4.576, 10.395], [3.076, 7.716, 10.395], [0.003, 7.717, 10.396], [1.541, 1.499, 11.372], [4.619, 1.456, 11.372], [1.54, 8.09, 11.429], [4.618, 8.066, 11.433], [1.541, 4.306, 11.455], [4.62, 4.396, 11.497], [1.538, 0.191, 13.364], [4.616, 0.173, 13.391], [3.106, 2.539, 13.553], [6.127, 2.536, 13.555], [3.103, 7.094, 13.619], [6.135, 7.098, 13.62], [4.621, 4.865, 13.724], [1.537, 4.842, 13.769], [1.537, 2.534, 15.715], [4.615, 2.486, 15.761], [1.538, 7.108, 15.757], [4.616, 7.154, 15.795], [3.073, 0.21, 15.813], [0.002, 0.211, 15.814], [3.101, 4.811, 15.996], [6.131, 4.81, 15.996], [1.534, 0.206, 18.056], [1.534, 4.818, 18.128], [4.614, 0.206, 18.071], [4.613, 4.816, 18.153], [6.152, 7.153, 18.108], [6.153, 2.489, 18.104], [3.074, 7.153, 18.107], [3.074, 2.488, 18.104], [1.532, 7.122, 20.372], [1.532, 2.522, 20.368], [4.61, 7.117, 20.376], [4.61, 2.529, 20.374], [6.152, 4.822, 20.377], [6.149, 0.205, 20.331], [3.069, 4.822, 20.376], [3.073, 0.205, 20.331]]}, "structure_relaxed_in_r2scan": {"lattice_angstrom": [[6.157, 0.0, 0.0], [0.0, 9.236, 0.0], [-0.003, -2.912, 35.25]], "species": ["Ru", "Ru", "Sc", "Sc", "Sc", "Sc", "Ru", "Ru", "Sc", "Sc", "Sc", "Sc", "Ru", "Ru", "Ru", "Ru", "C", "C", "Si", "Si", "Si", "Si", "Si", "Si", "C", "C", "C", "C", "C", "C", "Si", "Si", "Si", "Si", "Si", "Si", "C", "C", "C", "C", "C", "C", "Si", "Si", "Si", "Si", "Si", "Si", "C", "C", "C", "C", "C", "C", "Si", "Si", "Si", "Si", "Si", "Si", "C", "C", "C", "C", "C", "C", "Si", "Si", "Si", "Si", "Si", "Si", "C", "C", "C", "C", "C", "C", "Si", "Si", "Si", "Si", "Si", "Si", "C", "C", "C", "C", "C", "C", "Si", "Si", "Si", "Si", "Si", "Si", "C", "C", "C", "C", "C", "C", "Si", "Si", "Si", "Si", "Si", "Si", "C", "C", "C", "C", "C", "C", "Si", "Si", "Si", "Si", "Si", "Si", "C", "C", "C", "C", "C", "C", "Si", "Si", "Si", "Si", "Si", "Si", "Ru", "Ru", "Sc", "Sc", "Sc", "Sc", "Ru", "Si", "Ru", "Ru", "Ru", "Ru", "Sc", "Sc", "Sc", "Sc", "Ru", "Ru", "Ru", "Ru", "Sc", "Sc", "Sc", "Sc", "Ru", "Ru", "Ru", "Ru", "Sc", "Sc", "Sc", "Sc"], "cartesian_positions_angstrom": [[4.618, 3.078, -12.763], [1.539, 3.073, -12.772], [-0.003, 5.427, -12.642], [6.153, 0.728, -12.643], [3.082, 0.728, -12.643], [3.081, 5.427, -12.642], [1.539, 7.694, -12.528], [4.618, 7.694, -12.533], [0.0, 3.078, -10.641], [3.078, 3.078, -10.641], [6.157, 7.696, -10.386], [3.079, 7.696, -10.386], [4.618, 0.78, -10.131], [1.539, 0.778, -10.13], [4.618, 5.375, -10.13], [1.539, 5.377, -10.131], [4.617, 3.082, -9.046], [1.539, 3.076, -9.047], [-0.002, 0.189, -8.281], [3.08, 0.189, -8.281], [0.0, 5.967, -8.281], [3.078, 5.967, -8.281], [3.078, 3.079, -7.987], [-0.0, 3.079, -7.987], [6.158, 7.696, -7.282], [3.078, 7.696, -7.281], [3.079, 1.53, -6.975], [-0.001, 1.53, -6.974], [0.0, 4.627, -6.974], [3.078, 4.628, -6.974], [4.618, 7.697, -6.116], [1.539, 7.697, -6.115], [1.539, 1.52, -5.932], [4.618, 1.519, -5.93], [4.618, 4.638, -5.93], [1.539, 4.637, -5.93], [1.539, 3.078, -4.869], [1.539, 6.193, -4.91], [1.539, -0.035, -4.909], [4.618, 3.078, -4.87], [4.618, 6.194, -4.91], [4.618, -0.037, -4.909], [3.079, 0.0, -3.81], [3.079, 3.079, -3.81], [3.079, 6.157, -3.81], [6.157, 0.0, -3.81], [6.157, 3.079, -3.81], [6.157, 6.157, -3.81], [3.079, 1.539, -2.721], [3.079, 4.618, -2.721], [3.079, 7.696, -2.721], [6.157, 1.539, -2.721], [6.157, 4.618, -2.721], [6.157, 7.696, -2.721], [4.618, 7.696, -1.633], [4.618, 1.539, -1.633], [4.618, 4.618, -1.633], [1.539, 7.696, -1.633], [1.539, 1.539, -1.633], [1.539, 4.618, -1.633], [4.618, 0.0, -0.544], [4.618, 3.079, -0.544], [4.618, 6.157, -0.544], [1.539, 0.0, -0.544], [1.539, 3.079, -0.544], [1.539, 6.157, -0.544], [0.0, 6.157, 0.544], [0.0, 0.0, 0.544], [0.0, 3.079, 0.544], [3.079, 6.157, 0.544], [3.079, 0.0, 0.544], [3.079, 3.079, 0.544], [0.0, 7.696, 1.633], [0.0, 1.539, 1.633], [0.0, 4.618, 1.633], [3.079, 7.696, 1.633], [3.079, 1.539, 1.633], [3.079, 4.618, 1.633], [1.539, 4.618, 2.721], [1.539, 7.696, 2.721], [1.539, 1.539, 2.721], [4.618, 4.618, 2.721], [4.618, 7.696, 2.721], [4.618, 1.539, 2.721], [1.539, 6.157, 3.81], [1.539, 0.0, 3.81], [1.539, 3.079, 3.81], [4.618, 6.157, 3.81], [4.618, 0.0, 3.81], [4.618, 3.079, 3.81], [3.079, 3.084, 4.899], [3.078, 6.157, 4.896], [3.079, -0.003, 4.899], [6.157, 3.084, 4.899], [6.157, 6.156, 4.897], [6.157, -0.002, 4.9], [6.158, 1.541, 5.989], [3.078, 1.541, 5.988], [6.158, 4.626, 5.996], [6.157, 7.69, 5.996], [3.079, 7.69, 5.996], [3.078, 4.626, 5.995], [4.618, 1.543, 7.07], [1.539, 1.546, 7.074], [1.539, 7.686, 7.084], [4.618, 4.629, 7.084], [4.618, 7.681, 7.087], [1.54, 4.623, 7.087], [1.539, 9.233, 8.16], [4.618, 9.229, 8.16], [4.618, 3.088, 8.154], [1.539, 3.084, 8.172], [1.539, 6.156, 8.2], [4.618, 6.154, 8.214], [3.078, 0.001, 9.236], [-0.0, 0.001, 9.237], [6.145, 3.079, 9.246], [3.09, 3.078, 9.246], [0.01, 6.152, 9.308], [3.068, 6.152, 9.307], [6.149, 1.546, 10.306], [3.087, 1.546, 10.306], [6.156, 4.592, 10.392], [3.081, 4.592, 10.392], [3.069, 7.705, 10.38], [0.01, 7.705, 10.381], [1.539, 1.486, 11.41], [4.618, 1.354, 11.404], [1.539, 8.048, 11.446], [4.617, 7.968, 11.447], [1.54, 4.342, 11.475], [4.618, 4.556, 11.498], [1.539, 0.118, 13.373], [4.617, 0.122, 13.416], [3.109, 2.464, 13.603], [6.126, 2.461, 13.603], [3.11, 7.068, 13.652], [6.124, 7.071, 13.652], [4.621, 4.785, 13.74], [1.534, 4.794, 13.825], [1.538, 2.513, 15.732], [4.616, 2.454, 15.78], [1.538, 7.047, 15.772], [4.616, 7.086, 15.8], [3.071, 0.162, 15.814], [0.004, 0.162, 15.815], [3.105, 4.766, 16.048], [6.128, 4.766, 16.05], [1.537, 0.165, 18.024], [1.537, 4.783, 18.14], [4.615, 0.159, 18.046], [4.615, 4.775, 18.174], [6.16, 7.107, 18.107], [6.159, 2.449, 18.103], [3.071, 7.106, 18.106], [3.072, 2.449, 18.102], [1.536, 7.084, 20.367], [1.536, 2.485, 20.362], [4.615, 7.07, 20.355], [4.615, 2.486, 20.351], [6.156, 4.781, 20.396], [6.153, 0.166, 20.294], [3.073, 4.781, 20.396], [3.077, 0.166, 20.294]]}}, {"contact_face": "(100)", "contact_strains_percent": [-3.6, -3.6], "area_angstrom2": 37.9, "formula": "C40Ru16Sc20Si36", "electron_barrier_eV": 0.34, "hole_barrier_eV": 1.88, "interface_energy_J_per_m2": 0.93, "k_mesh": [4, 4, 1], "largest_force_eV_per_angstrom": 0.085, "relaxation_settled": true, "thickest_mixed_layer_angstrom": 0.0, "contact_atoms": 36, "contact_atoms_over_3.6_angstrom_from_the_semiconductors": 20, "structure_from_the_learned_potential": {"lattice_angstrom": [[6.157, 0.0, 0.0], [0.0, 6.157, 0.0], [1.522, 1.536, 34.759]], "species": ["Sc", "Sc", "Sc", "Sc", "Ru", "Ru", "Ru", "Ru", "Sc", "Sc", "Sc", "Sc", "C", "C", "C", "C", "Si", "Si", "Si", "Si", "C", "C", "C", "C", "Si", "Si", "Si", "Si", "C", "C", "C", "C", "Si", "Si", "Si", "Si", "C", "C", "C", "C", "Si", "Si", "Si", "Si", "C", "C", "C", "C", "Si", "Si", "Si", "Si", "C", "C", "C", "C", "Si", "Si", "Si", "Si", "C", "C", "C", "C", "Si", "Si", "Si", "Si", "C", "C", "C", "C", "Si", "Si", "Si", "Si", "C", "C", "C", "C", "Si", "Si", "Si", "Si", "C", "C", "C", "C", "Sc", "Sc", "Sc", "Sc", "Ru", "Ru", "Ru", "Ru", "Sc", "Sc", "Sc", "Sc", "Ru", "Ru", "Ru", "Ru", "Sc", "Sc", "Sc", "Sc", "Ru", "Ru", "Ru", "Ru"], "cartesian_positions_angstrom": [[3.081, 4.624, -13.603], [0.003, 4.624, -13.603], [3.081, 1.545, -13.603], [0.003, 1.545, -13.603], [4.618, 3.084, -11.951], [1.539, 3.084, -11.951], [1.539, 0.006, -11.951], [4.618, 0.006, -11.951], [3.079, 4.624, -10.386], [0.001, 4.624, -10.386], [3.079, 1.545, -10.386], [0.001, 1.545, -10.386], [1.539, 6.158, -9.364], [4.618, 3.079, -9.364], [1.539, 3.079, -9.364], [4.618, 6.158, -9.364], [-0.0, 6.161, -8.179], [6.157, 3.082, -8.179], [3.078, 3.082, -8.179], [3.078, 0.004, -8.179], [-0.001, 1.543, -7.082], [-0.001, 4.621, -7.082], [3.078, 4.621, -7.082], [3.078, 1.543, -7.082], [1.539, 4.62, -5.988], [4.618, 4.62, -5.987], [4.618, 1.542, -5.987], [1.539, 1.542, -5.987], [1.539, 0.002, -4.905], [1.539, 3.081, -4.905], [4.617, 0.002, -4.905], [4.617, 3.081, -4.905], [3.079, 3.079, -3.81], [3.079, 0.0, -3.81], [6.157, 3.079, -3.81], [6.157, 0.0, -3.81], [3.079, 4.618, -2.721], [3.079, 1.539, -2.721], [6.157, 4.618, -2.721], [6.157, 1.539, -2.721], [4.618, 1.539, -1.633], [4.618, 4.618, -1.633], [1.539, 1.539, -1.633], [1.539, 4.618, -1.633], [4.618, 3.079, -0.544], [4.618, 0.0, -0.544], [1.539, 3.079, -0.544], [1.539, 0.0, -0.544], [0.0, 0.0, 0.544], [0.0, 3.079, 0.544], [3.079, 0.0, 0.544], [3.079, 3.079, 0.544], [0.0, 1.539, 1.633], [0.0, 4.618, 1.633], [3.079, 1.539, 1.633], [3.079, 4.618, 1.633], [1.539, 4.618, 2.721], [1.539, 1.539, 2.721], [4.618, 4.618, 2.721], [4.618, 1.539, 2.721], [1.539, 0.0, 3.81], [1.539, 3.079, 3.81], [4.618, 0.0, 3.81], [4.618, 3.079, 3.81], [3.079, 3.078, 4.896], [3.079, -0.002, 4.896], [6.158, 3.077, 4.896], [6.157, -0.001, 4.896], [3.079, 4.616, 5.991], [3.078, 1.538, 5.99], [0.001, 1.538, 5.992], [6.158, 4.616, 5.991], [1.54, 1.535, 7.074], [4.619, 4.614, 7.074], [4.618, 1.535, 7.073], [1.54, 4.614, 7.073], [1.54, 3.075, 8.168], [4.618, 3.074, 8.168], [4.618, -0.004, 8.168], [1.54, -0.005, 8.168], [3.079, 3.073, 9.263], [6.158, 3.073, 9.263], [3.079, 6.151, 9.263], [6.158, 6.151, 9.263], [3.077, 1.536, 10.451], [6.156, 4.615, 10.451], [6.156, 1.536, 10.451], [3.077, 4.615, 10.451], [4.617, 3.077, 11.472], [4.617, -0.001, 11.472], [1.539, -0.001, 11.472], [1.539, 3.077, 11.472], [3.076, 1.536, 13.04], [3.076, 4.615, 13.04], [6.155, 1.536, 13.04], [6.155, 4.615, 13.04], [4.615, -0.002, 14.688], [4.615, 3.077, 14.688], [1.536, -0.002, 14.688], [1.536, 3.077, 14.688], [3.073, 4.616, 16.295], [3.073, 1.537, 16.295], [6.151, 4.616, 16.295], [6.151, 1.537, 16.295], [1.532, 3.079, 17.921], [1.532, 0.0, 17.921], [4.61, 3.079, 17.921], [4.61, 0.0, 17.921], [3.067, 4.618, 19.55], [3.067, 1.539, 19.55], [6.145, 4.618, 19.55], [6.145, 1.539, 19.55]]}, "structure_relaxed_in_r2scan": {"lattice_angstrom": [[6.157, 0.0, 0.0], [0.0, 6.157, 0.0], [1.529, 1.538, 34.708]], "species": ["Sc", "Sc", "Sc", "Sc", "Ru", "Ru", "Ru", "Ru", "Sc", "Sc", "Sc", "Sc", "C", "C", "C", "C", "Si", "Si", "Si", "Si", "C", "C", "C", "C", "Si", "Si", "Si", "Si", "C", "C", "C", "C", "Si", "Si", "Si", "Si", "C", "C", "C", "C", "Si", "Si", "Si", "Si", "C", "C", "C", "C", "Si", "Si", "Si", "Si", "C", "C", "C", "C", "Si", "Si", "Si", "Si", "C", "C", "C", "C", "Si", "Si", "Si", "Si", "C", "C", "C", "C", "Si", "Si", "Si", "Si", "C", "C", "C", "C", "Si", "Si", "Si", "Si", "C", "C", "C", "C", "Sc", "Sc", "Sc", "Sc", "Ru", "Ru", "Ru", "Ru", "Sc", "Sc", "Sc", "Sc", "Ru", "Ru", "Ru", "Ru", "Sc", "Sc", "Sc", "Sc", "Ru", "Ru", "Ru", "Ru"], "cartesian_positions_angstrom": [[3.08, 4.618, -13.564], [0.001, 4.618, -13.564], [3.08, 1.54, -13.564], [0.001, 1.54, -13.564], [4.618, 3.079, -11.953], [1.539, 3.079, -11.953], [1.539, 0.0, -11.953], [4.618, 0.0, -11.953], [3.079, 4.618, -10.377], [0.0, 4.618, -10.378], [3.079, 1.54, -10.377], [0.0, 1.54, -10.377], [1.539, 6.156, -9.354], [4.617, 3.078, -9.354], [1.539, 3.078, -9.354], [4.617, 6.156, -9.354], [-0.0, 6.156, -8.182], [6.156, 3.078, -8.182], [3.078, 3.078, -8.182], [3.078, -0.001, -8.182], [-0.0, 1.538, -7.08], [-0.0, 4.617, -7.08], [3.078, 4.617, -7.08], [3.078, 1.538, -7.08], [1.539, 4.618, -5.995], [4.617, 4.618, -5.995], [4.617, 1.539, -5.995], [1.539, 1.539, -5.995], [1.539, -0.0, -4.9], [1.539, 3.078, -4.9], [4.618, -0.0, -4.9], [4.618, 3.078, -4.9], [3.079, 3.079, -3.81], [3.079, 0.0, -3.81], [6.157, 3.079, -3.81], [6.157, 0.0, -3.81], [3.079, 4.618, -2.721], [3.079, 1.539, -2.721], [6.157, 4.618, -2.721], [6.157, 1.539, -2.721], [4.618, 1.539, -1.633], [4.618, 4.618, -1.633], [1.539, 1.539, -1.633], [1.539, 4.618, -1.633], [4.618, 3.079, -0.544], [4.618, 0.0, -0.544], [1.539, 3.079, -0.544], [1.539, 0.0, -0.544], [0.0, 0.0, 0.544], [0.0, 3.079, 0.544], [3.079, 0.0, 0.544], [3.079, 3.079, 0.544], [0.0, 1.539, 1.633], [0.0, 4.618, 1.633], [3.079, 1.539, 1.633], [3.079, 4.618, 1.633], [1.539, 4.618, 2.721], [1.539, 1.539, 2.721], [4.618, 4.618, 2.721], [4.618, 1.539, 2.721], [1.539, 0.0, 3.81], [1.539, 3.079, 3.81], [4.618, 0.0, 3.81], [4.618, 3.079, 3.81], [3.078, 3.077, 4.905], [3.078, -0.002, 4.905], [6.157, 3.077, 4.905], [6.157, -0.002, 4.906], [3.078, 4.616, 5.996], [3.079, 1.538, 5.995], [0.0, 1.538, 5.996], [6.157, 4.616, 5.996], [1.54, 1.537, 7.091], [4.618, 4.616, 7.091], [4.618, 1.537, 7.091], [1.539, 4.616, 7.092], [1.539, 3.076, 8.176], [4.618, 3.076, 8.176], [4.618, -0.002, 8.176], [1.539, -0.002, 8.176], [3.078, 3.076, 9.279], [6.157, 3.076, 9.279], [3.078, 6.154, 9.279], [6.157, 6.154, 9.279], [3.078, 1.537, 10.451], [6.156, 4.615, 10.451], [6.156, 1.537, 10.451], [3.078, 4.615, 10.451], [4.617, 3.076, 11.476], [4.617, -0.002, 11.476], [1.539, -0.002, 11.476], [1.539, 3.076, 11.476], [3.077, 1.536, 13.052], [3.077, 4.615, 13.052], [6.156, 1.536, 13.052], [6.156, 4.615, 13.052], [4.615, -0.003, 14.664], [4.615, 3.076, 14.664], [1.536, -0.003, 14.664], [1.536, 3.075, 14.664], [3.075, 4.615, 16.272], [3.074, 1.537, 16.272], [6.153, 4.615, 16.272], [6.153, 1.537, 16.272], [1.533, 3.077, 17.905], [1.533, -0.002, 17.905], [4.612, 3.077, 17.905], [4.612, -0.002, 17.905], [3.07, 4.616, 19.538], [3.07, 1.538, 19.538], [6.149, 4.616, 19.538], [6.149, 1.538, 19.538]]}}], "notes_on_the_results": {"notes": ["the search could add or remove atoms at the chemical potentials given, as if from a reservoir, and the interface energy includes what that gained; had the two crystals been their only source, with pure elements left over, the same cells would give 1.40 J/m², or less if those elements reacted in turn"]}, "run_times": ["structure search with the learned potential PET-MAD, 3 runs (112 to 164 atoms): 514 to 852 s each on 16 vCPUs (AMD EPYC).", "r²SCAN relaxation in our DFT code, 2 runs (112 to 164 atoms): 97 to 261 s each on 16 vCPUs (Intel Xeon).", "r²SCAN single point in our DFT code (164 atoms): 840 s on 16 vCPUs (Intel Xeon).", "r²SCAN single point in our DFT code (112 atoms): 69 s on 16 vCPUs (Intel Xeon)."]}